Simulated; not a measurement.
{"material": "amorphous SiO₂/largely crystalline HfO₂ with an oxide layer of 50% Al and 50% La", "family": "dipole layers between amorphous silica and largely crystalline hafnia", "design": {"dopant": "Al", "codopant": "La", "share": 50}, "added_cations_1e14_per_cm2": {"Al": 3.63, "La": 3.63}, "method": "Learned potentials made this structure. NEP89 quenched the two films, and PET-MAD relaxed them, and then, with every mass set to 25 u, melted the middle of the stack at 5000 K, held it at 3200 K for 4.5 ps, cooled it to 1400 K in 9 ps and then to 100 K, and relaxed it. r²SCAN at 500 eV (PAW, Γ point, dipole correction) then relaxed it for up to 12 steps, towards 0.12 eV/Å. Atoms tagged 0 stayed where the potentials put them, and those tagged 2 moved as one body. The undoped stacks' and crystalline oxides' values were calculated beforehand in the DFT code, with the same PAW files. A threshold shift is the vacuum step of a blank, which is the same stack with a layer of HfO₂, less this stack's.", "check_against_measurements": "This method missed its check: for six elements, differences between mean shifts were 0.32 V off, where 0.25 was allowed and predicting no change gives 0.44. That supports a large change's direction, and not its size. The other quantities are unchecked. Measured with Al alone, in other stacks: +40 mV for each 10¹⁴/cm² (Suarez-Segovia et al., IEEE Electron Device Letters), and +0.12 V for 0.56 nm of its oxide (Zheng et al., IEEE Transactions on Electron Devices, 2022).", "limits": "There is no silicon channel, gate metal or fixed charge, and the layer was put at the interface by hand. The potentials have no explicit long-range electrostatics. PET-MAD's energies favour large dipoles more than r²SCAN's do, so it probably exaggerates differences between layers. The slab's free faces can set its gap. The melt's height is fixed by an assumed volume for each oxide, which the added thickness mostly repeats.", "note": "This is one small glass. Its step scatters from glass to glass by 0.6 to 1.2 V, depending on the layer, so only the mean of many is a prediction. A state's shares are as the DFT code divides it among the atoms, and another division would give other shares.", "zero_of_the_shifts": "The blank only adds HfO₂ to HfO₂, which should shift nothing, yet its vacuum step lies 0.26 ± 0.05 V from that of the stack with no layer, for an unknown cause. So the zero of these shifts is unsure by about that much, and those from the blank were mostly more negative than the measured ones.", "threshold_shift_of_all_cells_V": {"mean": -0.405, "standard_error": 0.08, "cells": 128, "mean_from_the_stack_with_no_layer": -0.14}, "r2SCAN": {"vacuum_step_hafnia_less_silica_eV": -1.276, "slab_gap_eV": 4.275, "highest_filled_state_shares": {"Si": 0.0, "O": 0.95, "Hf": 0.05, "Al": 0.0, "La": 0.0}, "lowest_empty_state_shares": {"Si": 0.0, "O": 0.42, "Hf": 0.57, "Al": 0.0, "La": 0.01}, "threshold_shift_V": -0.656, "largest_force_left_eV_per_angstrom": 0.093, "dopants": {"Al": {"effective_coordination_number": 3.97, "oxygen_bond_angstrom": 1.752, "share_of_its_oxygens_on_Si": 0.25, "share_of_its_oxygens_on_Hf": 0.75}, "La": {"effective_coordination_number": 4.38, "oxygen_bond_angstrom": 2.365, "share_of_its_oxygens_on_Si": 0.37, "share_of_its_oxygens_on_Hf": 0.58}}, "Si_O_Si_bridges": 45, "oxygens_on_one_Si": 7, "O_O_bonds": 0}, "structure_from_the_learned_potentials": {"cell_angstrom": [10.5, 10.5, 29.0], "elements": "Si O O O O Si Si O O O Si O Si O O Si Si O Si Si O O O O O O O Si O O Si O O O O O O O Si O Si Si O O Si O Si O O O O Si O O O O Si O O O Si O O Si O O Si O O Si Si Si O Hf Hf O O O O O O O O Hf O Hf O O O O O Hf O Hf O Hf O O O O O Hf Hf O O Hf Hf O O O O O Hf Hf O O O O Hf Hf O O O O Hf Hf O O O O Hf Hf O O Hf Hf O Hf Hf O O O Hf O O Al O La O La Al O O O Al La La O O O O O O Al", "tags": "00000101101101110010101010110010110000110110010101101101111000011010010022122212111111222121212112212111221211122211112212211211122222211221221111111111111111111111", "positions_angstrom": [[2.89, 8.423, 5.776], [7.888, 6.806, 6.124], [8.286, 2.009, 7.102], [9.665, 8.575, 5.628], [4.387, 8.602, 5.2], [8.937, 2.074, 12.613], [6.776, 9.222, 8.657], [4.196, 3.193, 9.882], [0.558, 4.726, 13.036], [8.072, 8.752, 7.793], [1.265, 9.301, 13.185], [0.07, 5.343, 10.407], [1.938, 3.24, 6.843], [7.083, 0.102, 9.405], [7.987, 6.027, 13.598], [9.287, 6.142, 9.848], [1.843, 8.073, 8.317], [3.144, 2.26, 6.363], [9.693, 9.048, 11.079], [1.388, 6.0, 6.317], [6.221, 1.928, 10.634], [4.971, 0.527, 5.61], [2.599, 9.028, 12.254], [1.742, 9.541, 5.418], [8.039, 5.787, 10.812], [8.966, 5.626, 8.312], [9.601, 7.735, 10.119], [7.175, 5.968, 12.151], [0.643, 9.047, 7.775], [0.4, 2.81, 6.538], [0.296, 1.19, 10.149], [2.182, 4.626, 6.08], [4.364, 7.574, 11.216], [5.917, 5.014, 12.128], [7.006, 9.18, 5.365], [5.868, 2.868, 6.055], [1.496, 6.551, 7.849], [10.315, 5.756, 6.02], [2.782, 7.761, 11.264], [6.375, 8.096, 9.737], [8.16, 8.385, 6.199], [7.014, 0.386, 11.05], [7.522, 1.195, 12.482], [10.125, 0.452, 6.148], [8.85, 5.644, 6.688], [1.834, 1.71, 10.261], [0.329, 9.528, 6.238], [2.178, 8.179, 9.848], [4.987, 1.571, 8.114], [9.798, 1.961, 11.222], [1.983, 6.536, 11.876], [9.874, 1.693, 7.12], [0.246, 10.117, 10.469], [5.712, 9.919, 11.599], [2.157, 7.042, 5.34], [8.274, 9.731, 11.328], [5.781, 8.323, 11.216], [2.231, 4.13, 11.062], [10.393, 8.719, 12.539], [5.635, 9.435, 7.53], [4.702, 1.822, 6.521], [6.578, 3.609, 8.416], [3.113, 8.473, 7.392], [1.125, 5.159, 11.632], [1.476, 0.37, 13.427], [1.97, 3.516, 8.427], [2.572, 3.122, 9.875], [10.328, 1.296, 8.604], [8.047, 4.34, 6.224], [5.571, 2.568, 9.263], [7.188, 3.207, 6.946], [5.518, 9.542, 5.917], [3.459, 2.057, 21.972], [10.458, 0.587, 23.365], [1.494, 9.189, 16.439], [6.954, 2.057, 21.977], [5.204, 4.544, 23.742], [5.21, 6.985, 23.793], [6.792, 1.31, 19.176], [5.21, 9.794, 23.738], [4.698, 1.534, 14.578], [6.668, 4.156, 15.012], [8.086, 1.855, 16.686], [3.441, 9.948, 19.566], [1.665, 3.19, 20.207], [2.462, 7.041, 18.42], [10.456, 4.585, 21.785], [10.453, 7.308, 21.98], [10.464, 9.836, 21.781], [9.449, 6.02, 18.677], [1.711, 9.791, 23.736], [5.37, 5.023, 16.273], [3.456, 4.585, 21.786], [3.34, 4.31, 19.548], [10.457, 2.059, 21.979], [8.63, 7.473, 17.543], [9.177, 0.487, 19.262], [3.457, 7.306, 21.982], [8.705, 4.544, 23.741], [8.304, 3.508, 12.987], [6.961, 7.304, 21.974], [10.328, 4.628, 19.665], [7.118, 9.843, 19.615], [1.816, 8.5, 20.095], [1.711, 1.733, 23.788], [3.46, 0.587, 23.363], [6.935, 7.377, 14.871], [8.703, 6.989, 23.8], [7.452, 9.087, 17.826], [8.719, 3.462, 20.114], [8.72, 8.589, 20.128], [3.463, 9.831, 21.782], [6.957, 5.838, 23.369], [8.705, 3.174, 22.267], [5.246, 9.051, 20.002], [4.006, 5.748, 18.236], [3.077, 8.887, 17.887], [9.661, 1.538, 13.945], [6.956, 0.589, 23.368], [8.706, 8.424, 22.265], [0.003, 8.653, 17.883], [1.704, 4.541, 23.741], [8.711, 9.797, 23.733], [7.084, 6.382, 16.727], [3.565, 2.262, 16.141], [1.706, 8.422, 22.265], [0.15, 0.097, 15.938], [1.687, 5.64, 19.614], [1.68, 2.563, 15.377], [5.205, 1.737, 23.795], [5.206, 3.176, 22.267], [5.21, 8.422, 22.266], [1.701, 6.983, 23.794], [6.957, 9.834, 21.784], [10.452, 5.837, 23.37], [8.597, 2.173, 18.509], [2.722, 3.092, 17.964], [1.708, 3.175, 22.265], [3.454, 5.836, 23.372], [10.473, 3.037, 18.262], [8.705, 1.737, 23.794], [6.958, 4.582, 21.786], [0.019, 9.569, 19.656], [4.97, 3.275, 20.076], [6.669, 7.554, 12.338], [1.435, 2.19, 18.764], [3.802, 4.144, 15.351], [1.248, 4.968, 15.193], [5.272, 3.138, 17.291], [5.736, 3.048, 13.071], [0.73, 1.267, 14.737], [2.888, 0.165, 15.983], [5.1, 6.668, 15.1], [1.669, 8.514, 14.552], [8.354, 4.478, 14.495], [4.195, 9.858, 14.249], [8.261, 0.003, 15.541], [6.358, 9.275, 14.745], [1.635, 6.966, 16.706], [9.643, 4.656, 15.58], [1.506, 0.489, 19.156], [8.757, 8.079, 15.644], [4.181, 0.924, 18.558], [5.353, 2.184, 18.755]]}, "structure_after_r2SCAN": {"cell_angstrom": [10.5, 10.5, 29.0], "elements": "Si O O O O Si Si O O O Si O Si O O Si Si O Si Si O O O O O O O Si O O Si O O O O O O O Si O Si Si O O Si O Si O O O O Si O O O O Si O O O Si O O Si O O Si O O Si Si Si O Hf Hf O O O O O O O O Hf O Hf O O O O O Hf O Hf O Hf O O O O O Hf Hf O O Hf Hf O O O O O Hf Hf O O O O Hf Hf O O O O Hf Hf O O O O Hf Hf O O Hf Hf O Hf Hf O O O Hf O O Al O La O La Al O O O Al La La O O O O O O Al", "tags": "00000101101101110010101010110010110000110110010101101101111000011010010022122212111111222121212112212111221211122211112212211211122222211221221111111111111111111111", "positions_angstrom": [[2.89, 8.423, 5.776], [7.888, 6.806, 6.124], [8.286, 2.009, 7.102], [9.665, 8.575, 5.628], [4.387, 8.602, 5.2], [8.877, 2.04, 12.574], [6.776, 9.222, 8.657], [4.184, 3.176, 9.882], [0.465, 4.692, 12.969], [8.072, 8.752, 7.793], [1.22, 9.244, 13.14], [0.083, 5.33, 10.357], [1.938, 3.24, 6.843], [7.096, 0.095, 9.402], [7.906, 5.943, 13.565], [9.29, 6.132, 9.833], [1.843, 8.073, 8.317], [3.144, 2.26, 6.363], [9.666, 9.018, 11.05], [1.388, 6.0, 6.317], [6.201, 1.902, 10.619], [4.971, 0.527, 5.61], [2.571, 8.985, 12.231], [1.742, 9.541, 5.418], [8.048, 5.766, 10.793], [8.966, 5.626, 8.312], [9.598, 7.722, 10.075], [7.14, 5.916, 12.1], [0.643, 9.047, 7.775], [0.4, 2.81, 6.538], [0.278, 1.17, 10.147], [2.182, 4.626, 6.08], [4.345, 7.535, 11.205], [5.87, 4.98, 12.034], [7.006, 9.18, 5.365], [5.868, 2.868, 6.055], [1.496, 6.551, 7.849], [10.315, 5.756, 6.02], [2.767, 7.717, 11.251], [6.355, 8.081, 9.712], [8.16, 8.385, 6.199], [6.983, 0.351, 11.044], [7.478, 1.138, 12.471], [10.125, 0.452, 6.148], [8.85, 5.644, 6.688], [1.821, 1.688, 10.26], [0.329, 9.528, 6.238], [2.164, 8.165, 9.848], [4.987, 1.571, 8.114], [9.752, 1.934, 11.193], [1.973, 6.493, 11.868], [9.874, 1.693, 7.12], [0.222, 10.098, 10.468], [5.676, 9.882, 11.57], [2.157, 7.042, 5.34], [8.243, 9.682, 11.319], [5.758, 8.289, 11.189], [2.217, 4.093, 11.068], [10.359, 8.644, 12.502], [5.635, 9.435, 7.53], [4.702, 1.822, 6.521], [6.578, 3.609, 8.416], [3.113, 8.473, 7.392], [1.102, 5.13, 11.6], [1.399, 0.313, 13.37], [1.97, 3.516, 8.427], [2.561, 3.1, 9.871], [10.328, 1.296, 8.604], [8.047, 4.34, 6.224], [5.568, 2.57, 9.259], [7.188, 3.207, 6.946], [5.518, 9.542, 5.917], [3.315, 1.889, 21.85], [10.314, 0.419, 23.243], [1.4, 9.101, 16.385], [6.81, 1.888, 21.855], [5.059, 4.376, 23.62], [5.065, 6.817, 23.671], [6.66, 1.172, 19.08], [5.066, 9.626, 23.616], [4.608, 1.426, 14.47], [6.582, 4.081, 14.949], [7.928, 1.709, 16.589], [3.318, 9.799, 19.467], [1.532, 3.019, 20.085], [2.347, 6.895, 18.327], [10.311, 4.417, 21.663], [10.309, 7.14, 21.858], [10.32, 9.668, 21.659], [9.326, 5.872, 18.586], [1.567, 9.623, 23.614], [5.266, 4.929, 16.229], [3.312, 4.417, 21.665], [3.203, 4.151, 19.442], [10.312, 1.891, 21.857], [8.494, 7.355, 17.494], [9.033, 0.331, 19.151], [3.312, 7.138, 21.86], [8.56, 4.376, 23.619], [8.235, 3.466, 12.93], [6.817, 7.136, 21.852], [10.197, 4.465, 19.54], [6.969, 9.705, 19.496], [1.678, 8.345, 19.983], [1.566, 1.564, 23.667], [3.315, 0.418, 23.242], [6.827, 7.265, 14.823], [8.558, 6.821, 23.678], [7.277, 8.966, 17.71], [8.581, 3.314, 19.997], [8.573, 8.428, 19.988], [3.318, 9.663, 21.66], [6.813, 5.67, 23.247], [8.561, 3.006, 22.145], [5.106, 8.882, 19.896], [3.882, 5.59, 18.129], [2.982, 8.738, 17.796], [9.594, 1.49, 13.9], [6.811, 0.421, 23.246], [8.562, 8.256, 22.143], [-0.123, 8.512, 17.774], [1.56, 4.373, 23.619], [8.566, 9.629, 23.611], [6.959, 6.254, 16.692], [3.478, 2.154, 16.032], [1.562, 8.254, 22.143], [0.069, 0.008, 15.865], [1.552, 5.478, 19.485], [1.598, 2.489, 15.293], [5.06, 1.569, 23.673], [5.062, 3.008, 22.145], [5.065, 8.254, 22.144], [1.556, 6.815, 23.673], [6.813, 9.666, 21.662], [10.308, 5.669, 23.248], [8.463, 2.02, 18.406], [2.606, 2.94, 17.856], [1.563, 3.006, 22.143], [3.31, 5.668, 23.25], [10.343, 2.87, 18.149], [8.56, 1.569, 23.672], [6.814, 4.414, 21.664], [-0.121, 9.422, 19.543], [4.835, 3.127, 19.966], [6.64, 7.503, 12.301], [1.31, 2.033, 18.63], [3.745, 4.038, 15.229], [1.163, 4.885, 15.122], [5.16, 3.004, 17.192], [5.61, 3.026, 13.022], [0.648, 1.191, 14.681], [2.797, 0.093, 15.94], [4.988, 6.577, 15.061], [1.625, 8.457, 14.503], [8.27, 4.397, 14.452], [4.122, 9.742, 14.214], [8.177, -0.105, 15.403], [6.269, 9.159, 14.663], [1.537, 6.847, 16.61], [9.548, 4.581, 15.544], [1.369, 0.326, 19.008], [8.635, 7.96, 15.594], [4.067, 0.78, 18.489], [5.23, 2.046, 18.651]]}, "run_times": ["melt and quench of 2 cells with the learned potential PET-MAD, 64 runs (164 atoms): 2,289 to 4,539 s each on 4 vCPUs (AMD EPYC, Intel Xeon).", "r²SCAN relaxation, 128 runs (164 atoms): 127 to 995 s each on 16 vCPUs (AMD EPYC, Intel Xeon).", "HSE06 single point, 4 runs (164 atoms): 463 to 758 s each on 16 vCPUs (AMD EPYC)."]}